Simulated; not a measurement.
{"formula": "Pa2O5H2", "space_group": "Cmmm", "property": "spin–orbit splittings at the band edges", "method": {"name": "r²SCAN with spin–orbit coupling", "program": "dft", "known_error": "In our tests on 11 semiconductors with no atom heavier than tellurium, r²SCAN's split-off energies were typically 5% under the measured ones (in Carrier and Wei, arXiv:cond-mat/0403409), while its gaps are usually too narrow, and its spin splittings have had only one test against measurement (Sakano et al., arXiv:1205.3005)."}, "notes": ["The bands, and so the gap, were made self-consistent with spin–orbit coupling, with no atom moved.", "The crystal has an inversion, which with time reversal keeps every level twofold, so no band's spins are split.", "Coordinates of k are in the reciprocal axes of the conventional cell.", "The remaining notes are on the crystal's structure and ground state.", "Few compounds of Pa have been made, so a missing competing phase is likelier than usual.", "Where empty 5f levels set the gap, that in r²SCAN can be far narrower than a hybrid functional's, and we haven't tested it against measurement.", "With spin–orbit coupling a gap in r²SCAN is usually too narrow, so it needn't be nearer the real one than the gap without."], "values": {"r²SCAN_gap_without_the_coupling_eV": 2.98, "r²SCAN_gap_with_the_coupling_eV": 2.47, "valence_top_at": "Γ", "conduction_bottom_at": "zone-boundary point k = (0, 0, 0.5)", "valence_spin_splitting_meV": 0, "valence_spin_splitting_coefficient_α_eV_Å": 0, "conduction_spin_splitting_meV": 0, "conduction_spin_splitting_coefficient_α_eV_Å": 0}, "structure": {"cell": {"a": 4.333, "b": 14.346, "c": 4.207}, "sites": [["Pa", "4i", 0, 0.1472, 0], ["O", "2a", 0, 0, 0], ["O", "4i", 0, 0.308, 0], ["O", "4j", 0, 0.1481, 0.5], ["H", "4j", 0, 0.4741, 0.5]], "relaxed_in": "r²SCAN", "starting_structure": "a calculated one from the Alexandria database"}, "ground_state": {"method": "r²SCAN", "program": "dft", "energy_above_hull_meV_per_atom": 75, "magnetic_order": "none"}, "notes_on_the_results": {"notes": ["Without the coupling, neither edge is a threefold level that lies clear of the other bands, so no split-off energy is given."]}, "run_times": {"this_property": ["r²SCAN+SOC single point with band energies (9 atoms, 64 k-points, with a search for the band edges over many further k-points): 13 s on 16 vCPUs (Intel Xeon)."]}}